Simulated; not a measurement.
{"molecule": "PH2(OEt)", "what": "How ethoxyphosphine ionises, takes up an electron and breaks into ions, in the gas", "formula": "C2H7OP", "ligands": {"OEt": "ethoxo"}, "about": "Each species is calculated as one molecule in vacuum, in its lowest form found. Molecules are chosen to fill series, and some have never been made.", "series": ["The ions of MH2(OEt), in the gas", "The ions of PH2X, in the gas", "The ions of PH₃₋ₙ(OEt)ₙ, in the gas", "Ions by the loss of H from MH2(OEt), in the gas", "Ions by the loss of H from PH2X, in the gas", "Ions by the loss of OEt from MH2(OEt), in the gas", "Ions by the loss of X from PH2X, in the gas"], "method": {"program": "PySCF 2.15.1, with density fitting. Our own code converges most of its orbitals, by direct minimisation, moves the atoms, and does some of its sums in a faster order.", "structures": "Relaxed in ωB97X-D3(BJ) and def2-TZVP (def2-SVP on C and H past 12 atoms), with core potentials beyond Kr, and with diffuse s and p functions for an anion. Differences of its forces gave the harmonic vibrations. Hirshfeld's charges and spins rest on spherical, spin-restricted Hartree–Fock atoms in their ground configurations, with fractional fillings.", "search": "A neutral's shapes, conformers and spins were searched with the learned potential OrbMol-v2, and then with DFT. Each ion was relaxed in its likely spins, first in def2-SVP, from the neutral's structure, from forms that the potential proposed and, with up to 8 atoms, from stretched and bent ones. It's the lowest form that any start reached, even if its bonds changed. Other isomers weren't searched for, and may lie lower.", "energies": "Differences of single points on those structures, with all electrons and scalar relativity (X2C), in x2c-TZVPPall with diffuse s, p and d functions (on H, x2c-TZVPall with a diffuse s). Each electronic state is the lowest found in ωB97X-D3(BJ), and the other methods start from it. Open shells are unrestricted, and so is a singlet where that was found to lower it. The main method is ωB97M-V, whose VV10 term is added after convergence, and B2GP-PLYP is a double hybrid. Each species has the spin that is lowest in ωB97M-V, unless all three other functionals put another lower. PBE0, and r²SCAN more so, tend to spread a hole or an extra electron too widely, which makes such ions too stable. An anion counts only if it holds its electron, in ωB97M-V and at its own structure, since the energy of one that doesn't depends on the basis.", "CCSD(T)": "On BHandHLYP's determinant of the same state, in x2c-QZVPPall with diffuse s to f functions (on H, x2c-TZVPPall with diffuse s and p). The empty orbitals are cut to the natural ones with fillings over about 10⁻⁴, and MP2 adds the rest. The valence is correlated, with the outer core of groups 1 to 12 and the filled d shell of groups 13 and 14. It isn't extrapolated to a complete basis.", "shared_terms": "Every method's value includes the same spin–orbit shift, from two-component X2C with Boettger's screening, in a split-valence basis, with 30% exact and 70% non-collinear Slater exchange, whose spin part is scaled where a transition metal's spin would otherwise change. In tests that scaling itself lowered a state by up to 0.14 eV (2% of an ionisation energy), and which states had it isn't recorded. The shift can also miss much of a degenerate level's lowering, which matters most in small radicals of heavy metals. Adiabatic values and thresholds are for 0 K, with the same unscaled zero-point energies. Vertical ones have none. An affinity is positive where the anion lies below the neutral.", "neutrals_whose_search_was_refined_in_PBE0-D3(BJ)_in_dft": ["PH2(OEt)", "PH2", "OEt"]}, "checks_against_measurements": ["On 58 measured vertical ionisation energies of main-group molecules (all closed-shell, and mostly halides, hydrides and organics), ωB97M-V is off by a mean of 0.14 eV (1.3%), which passes the limit of 3% that was set beforehand, as do its trends. It had no case like this one, so this counts as unchecked.", "On 34 measured adiabatic ionisation energies of main-group molecules (mostly small hydrides, halides and alkyls, and none of Ga, In, Sn or Zn), ωB97M-V is off by a mean of 0.16 eV (1.6%), which passes the limit of 3% that was set beforehand, as do its trends. It had no case like this one, so this counts as unchecked.", "On 16 measured thresholds of dissociative ionisation (of halomethanes, three hydrides and three carbonyls), ωB97M-V is off by a mean of 0.25 eV (2.1%), which passes the limit of 3% that was set beforehand, as do its trends. It had no case like this one, so this counts as unchecked.", "Vertical affinities and the other thresholds have no check of their own."], "check_of_the_search": "120 of these molecules, of up to 25 atoms, were drawn at random and calculated again from other starts, with twice the search. Of 63 main-group ones, 59 kept their ionisation energies and adiabatic affinity within 0.05 eV (about 0.5% of an ionisation energy), and in 1 a value changed by over 0.2 eV or only one search found the ion. Of 57 with a transition metal, 54 kept their ionisation energies and adiabatic affinity within 0.05 eV (about 0.5% of an ionisation energy), and in none a value changed by over 0.2 eV or only one search found the ion.", "check_in_a_second_code": "Psi4 1.11 repeated ωB97M-V's single points for 56 small molecules drawn at random, from its own first guess and with no search for the electronic state. Of 99 adiabatic ionisation energies and affinities, 88 agree within 0.02 eV (about 0.2% of an ionisation energy, or 1% of an affinity), and 9 differ by over 0.1 eV. In 8 of those Psi4's total energies are the higher, as they would be if it stopped in a higher state. The median difference is 0.3 meV. ", "doubts": ["Some of these results are doubtful; see the notes after them."], "ionisation": {"vertical_ionisation_energy": {"eV": {"ωB97M-V": 9.89, "PBE0-D3(BJ)": 9.73, "r²SCAN-D4": 9.64, "B2GP-PLYP-D3(BJ)": 9.79, "CCSD(T)": 9.92}, "agreement": "They agree on its sign, and span 0.28 eV (3% of ωB97M-V's).", "of_which_eV": {"spin–orbit": 0.0}}, "adiabatic_ionisation_energy": {"eV": {"ωB97M-V": 8.76, "PBE0-D3(BJ)": 8.6, "r²SCAN-D4": 8.51, "B2GP-PLYP-D3(BJ)": 8.62, "CCSD(T)": 8.78}, "agreement": "They agree on its sign, and span 0.27 eV (3% of ωB97M-V's).", "of_which_eV": {"zero-point": -0.01, "spin–orbit": 0.0}}, "the_ion's_relaxation_from_the_neutral's_structure_in_ωB97M-V_eV": -1.12, "the_orbital_that_is_emptied_in_ωB97M-V": {"percent_on": {"P 3p": 63, "P 3s": 15, "H 1s": 10, "O 2p": 5}, "rms_radius_Å": 1.5, "without_that_electron_it_is_a": "doublet"}}, "attachment": {"notes": ["At the neutral's structure, PH2(OEt)⁻ isn't bound in these calculations, so no vertical affinity is given.", "No form of PH2(OEt)⁻ was found that holds its electron and lies less than 1 eV above PH2(OEt), in ωB97X-D3(BJ) and without zero-point energy."]}, "breaking": {"a_threshold_is": "The least energy that an electron has to bring, for two parts at rest in their lowest forms. An ion can appear later than that, since no barrier or rate of breaking is calculated, and attachment happens only at the molecule's resonances, which aren't calculated either. A negative threshold means that the step gives out energy. To break a bond into neutrals or an ion pair, an electron usually has to excite the molecule first, which can take several eV more than the energy given. Only the breaks that are listed were calculated, and another, such as one within a ligand or the loss of H2 or HX, may need less.", "breaks": [{"parts": [{"species": "PH(OEt)", "name": "ethoxohydridophosphorus", "spins": {"PH(OEt)": "doublet", "PH(OEt)⁺": "singlet", "PH(OEt)⁻": "singlet"}, "in_ωB97M-V_eV": {"adiabatic ionisation energy": 7.6, "adiabatic electron affinity": 0.84}}, {"species": "H", "name": "hydrogen atom", "spins": {"H": "doublet", "H⁺": "singlet", "H⁻": "singlet"}, "in_ωB97M-V_eV": {"adiabatic ionisation energy": 13.45, "adiabatic electron affinity": 0.76}}], "thresholds": [{"bond dissociation energy at 0 K": "PH2(OEt) → PH(OEt) + H", "eV": {"ωB97M-V": 3.32, "PBE0-D3(BJ)": 3.17, "r²SCAN-D4": 3.16, "B2GP-PLYP-D3(BJ)": 3.21, "CCSD(T)": 3.31}, "agreement": "They agree on its sign, and span 0.16 eV (5% of ωB97M-V's).", "of_which_eV": {"zero-point": -0.27, "spin–orbit": 0.0}}, {"dissociative ionisation": "e⁻ + PH2(OEt) → PH(OEt)⁺ + H + 2 e⁻", "eV": {"ωB97M-V": 10.91, "PBE0-D3(BJ)": 10.97, "r²SCAN-D4": 10.99, "B2GP-PLYP-D3(BJ)": 10.88, "CCSD(T)": 10.98}, "agreement": "They agree on its sign, and span 0.11 eV (1% of ωB97M-V's).", "of_which_eV": {"zero-point": -0.25, "spin–orbit": 0.0}, "dissociation_energy_of_PH2(OEt)⁺_into_these_in_ωB97M-V_eV": 2.15}, {"dissociative ionisation": "e⁻ + PH2(OEt) → PH(OEt) + H⁺ + 2 e⁻", "eV": {"ωB97M-V": 16.77, "PBE0-D3(BJ)": 16.8, "r²SCAN-D4": 16.76, "B2GP-PLYP-D3(BJ)": 16.78, "CCSD(T)": 16.91}, "agreement": "They agree on its sign, and span 0.15 eV (1% of ωB97M-V's).", "of_which_eV": {"zero-point": -0.27, "spin–orbit": 0.0}, "dissociation_energy_of_PH2(OEt)⁺_into_these_in_ωB97M-V_eV": 8.01}, {"dissociative attachment": "e⁻ + PH2(OEt) → PH(OEt)⁻ + H", "eV": {"ωB97M-V": 2.48, "PBE0-D3(BJ)": 2.43, "r²SCAN-D4": 2.44, "B2GP-PLYP-D3(BJ)": 2.48, "CCSD(T)": 2.46}, "agreement": "They agree on its sign, and span 0.05 eV (2% of ωB97M-V's).", "of_which_eV": {"zero-point": -0.32, "spin–orbit": 0.0}}, {"dissociative attachment": "e⁻ + PH2(OEt) → PH(OEt) + H⁻", "eV": {"ωB97M-V": 2.55, "PBE0-D3(BJ)": 2.58, "r²SCAN-D4": 2.48, "B2GP-PLYP-D3(BJ)": 2.7, "CCSD(T)": 2.59}, "agreement": "They agree on its sign, and span 0.22 eV (9% of ωB97M-V's).", "of_which_eV": {"zero-point": -0.27, "spin–orbit": 0.0}}, {"ion pair": "e⁻ + PH2(OEt) → PH(OEt)⁺ + H⁻ + e⁻", "eV": {"ωB97M-V": 10.15, "PBE0-D3(BJ)": 10.39, "r²SCAN-D4": 10.31, "B2GP-PLYP-D3(BJ)": 10.37, "CCSD(T)": 10.26}, "agreement": "They agree on its sign, and span 0.24 eV (2% of ωB97M-V's).", "of_which_eV": {"zero-point": -0.25, "spin–orbit": 0.0}}]}, {"parts": [{"species": "PH2", "name": "phosphorus dihydride", "spins": {"PH2": "doublet", "PH2⁺": "singlet", "PH2⁻": "singlet"}, "in_ωB97M-V_eV": {"adiabatic ionisation energy": 9.68, "adiabatic electron affinity": 1.23}}, {"species": "OEt", "name": "ethoxyl radical", "spins": {"OEt": "doublet", "OEt⁺": "singlet", "OEt⁻": "singlet"}, "in_ωB97M-V_eV": {"adiabatic ionisation energy, to OEt⁺ (rearranged)": 6.28, "adiabatic electron affinity": 1.55}, "notes": ["OEt⁺ has 1 stretched or broken C–H bond (1.89 Å) and 1 new O–H contact at a bonding distance (0.98 Å).", "In the search's def2-SVP, the lowest form with the neutral's bonds is a triplet 3.9 eV higher, which may not be a minimum."]}], "thresholds": [{"bond dissociation energy at 0 K": "PH2(OEt) → PH2 + OEt", "eV": {"ωB97M-V": 3.37, "PBE0-D3(BJ)": 3.16, "r²SCAN-D4": 3.05, "B2GP-PLYP-D3(BJ)": 3.34, "CCSD(T)": 3.39}, "agreement": "They agree on its sign, and span 0.34 eV (10% of ωB97M-V's).", "of_which_eV": {"zero-point": -0.3, "spin–orbit": 0.0}}, {"dissociative ionisation": "e⁻ + PH2(OEt) → PH2⁺ + OEt + 2 e⁻", "eV": {"ωB97M-V": 13.05, "PBE0-D3(BJ)": 13.15, "r²SCAN-D4": 13.21, "B2GP-PLYP-D3(BJ)": 13.14, "CCSD(T)": 13.18}, "agreement": "They agree on its sign, and span 0.16 eV (1% of ωB97M-V's).", "of_which_eV": {"zero-point": -0.3, "spin–orbit": 0.0}, "dissociation_energy_of_PH2(OEt)⁺_into_these_in_ωB97M-V_eV": 4.29}, {"dissociative ionisation": "e⁻ + PH2(OEt) → PH2 + OEt⁺ (rearranged) + 2 e⁻", "eV": {"ωB97M-V": 9.65, "PBE0-D3(BJ)": 9.56, "r²SCAN-D4": 9.49, "B2GP-PLYP-D3(BJ)": 9.63, "CCSD(T)": 9.7}, "agreement": "They agree on its sign, and span 0.21 eV (2% of ωB97M-V's).", "of_which_eV": {"zero-point": -0.18, "spin–orbit": 0.0}, "dissociation_energy_of_PH2(OEt)⁺_into_these_in_ωB97M-V_eV": 0.88}, {"dissociative attachment": "e⁻ + PH2(OEt) → PH2⁻ + OEt", "eV": {"ωB97M-V": 2.14, "PBE0-D3(BJ)": 2.02, "r²SCAN-D4": 1.92, "B2GP-PLYP-D3(BJ)": 2.23, "CCSD(T)": 2.17}, "agreement": "They agree on its sign, and span 0.31 eV (14% of ωB97M-V's).", "of_which_eV": {"zero-point": -0.31, "spin–orbit": 0.0}}, {"dissociative attachment": "e⁻ + PH2(OEt) → PH2 + OEt⁻", "eV": {"ωB97M-V": 1.82, "PBE0-D3(BJ)": 1.7, "r²SCAN-D4": 1.55, "B2GP-PLYP-D3(BJ)": 1.73, "CCSD(T)": 1.73}, "agreement": "They agree on its sign, and span 0.27 eV (15% of ωB97M-V's).", "of_which_eV": {"zero-point": -0.29, "spin–orbit": 0.0}}, {"ion pair": "e⁻ + PH2(OEt) → PH2⁻ + OEt⁺ (rearranged) + e⁻", "eV": {"ωB97M-V": 8.42, "PBE0-D3(BJ)": 8.42, "r²SCAN-D4": 8.36, "B2GP-PLYP-D3(BJ)": 8.52, "CCSD(T)": 8.49}, "agreement": "They agree on its sign, and span 0.16 eV (2% of ωB97M-V's).", "of_which_eV": {"zero-point": -0.2, "spin–orbit": 0.0}}]}], "notes": ["In ωB97M-V the lowest dissociative ionisation here is e⁻ + PH2(OEt) → PH2 + OEt⁺ (rearranged) + 2 e⁻, at 9.65 eV. It's the lowest in the other methods too.", "Of the thresholds given, the lowest whose ion keeps its own bonds is e⁻ + PH2(OEt) → PH(OEt)⁺ + H + 2 e⁻, at 10.91 eV.", "In ωB97M-V the lowest dissociative attachment here is e⁻ + PH2(OEt) → PH2 + OEt⁻, at 1.82 eV. It's the lowest in the other methods too."]}, "structures": [{"species": "PH2(OEt)", "spin": "singlet", "in_ωB97X-D3(BJ)": {"parts": [{"part": "P", "count": 1, "Hirshfeld_charge_e": 0.14}, {"part": "H", "count": 2, "distances_Å": {"P–H": 1.428}, "Hirshfeld_charge_e": -0.02}, {"part": "OEt", "count": 1, "distances_Å": {"P–O": 1.635}, "Hirshfeld_charge_e": -0.1}], "angles_degrees": {"H–P–H": [92], "H–P–O": [100]}, "zero_point_energy_eV": 2.43, "atoms_Å": "P 0.000 0.000 0.000; H 1.019 -0.672 -0.741; H -0.494 0.635 -1.180; C -2.463 -3.031 -0.556; C -1.441 -1.995 -0.974; O -1.090 -1.208 0.162; H -2.053 -3.680 0.220; H -2.745 -3.647 -1.414; H -3.359 -2.546 -0.165; H -1.842 -1.336 -1.755; H -0.535 -2.471 -1.371"}}, {"species": "PH2(OEt)⁺", "spin": "doublet", "⟨S²⟩_in_ωB97M-V": 0.75, "starts_relaxed": {"by the learned potential": 26, "by DFT": 3}, "in_ωB97X-D3(BJ)": {"parts": [{"part": "P", "count": 1, "Hirshfeld_charge_e": 0.58, "Hirshfeld_spin": 0.66}, {"part": "H", "count": 2, "distances_Å": {"P–H": 1.404}, "Hirshfeld_charge_e": 0.1, "Hirshfeld_spin": 0.05}, {"part": "OEt", "count": 1, "distances_Å": {"P–O": 1.546}, "Hirshfeld_charge_e": 0.24, "Hirshfeld_spin": 0.23}], "angles_degrees": {"H–P–H": [110], "H–P–O": [106, 112]}, "zero_point_energy_eV": 2.424, "atoms_Å": "P 0.000 0.000 0.000; H 1.177 0.383 0.662; H -0.198 0.804 -1.143; C -2.047 -2.428 -0.820; C -0.653 -2.235 -1.362; O 0.184 -1.488 -0.376; H -2.028 -2.955 0.136; H -2.612 -3.031 -1.533; H -2.572 -1.475 -0.703; H -0.621 -1.666 -2.293; H -0.105 -3.168 -1.476"}}], "notes_on_the_results": {"doubts": ["OEt keeps 1 imaginary mode, of up to 64i cm⁻¹, which pushing the atoms that way didn't remove."]}, "run_times": ["ωB97X-D3(BJ) relaxations of a neutral species, with its vibrations, and its single points in four functionals and with spin–orbit coupling, and its ions at that structure, its Hartree–Fock orbitals and its dipole in small fields, in PySCF, 5 runs (1 to 11 atoms): 6 to 382 s each on 4 vCPUs (AMD EPYC, Intel Xeon).", "CCSD(T) in a quadruple-zeta basis, in PySCF, 5 runs (10 to 11 atoms): 51 to 460 s each on 8 vCPUs (AMD EPYC, Intel Xeon).", "search over the ions' shapes, conformers and spins, with the learned potential OrbMol-v2, 4 runs (3 to 11 atoms): 16 to 68 s each on 4 vCPUs (AMD EPYC, Intel Xeon).", "ωB97X-D3(BJ) relaxations of a cation, with its vibrations, and its single points in four functionals and with spin–orbit coupling, in PySCF, 5 runs (1 to 11 atoms): 4 to 559 s each on 4 vCPUs (AMD EPYC, Intel Xeon).", "ωB97X-D3(BJ) relaxations of an anion, in PySCF (11 atoms): 300 s on 4 vCPUs (AMD EPYC).", "search over shapes, conformers and spins, with the learned potential OrbMol-v2 (10 atoms): 19 s on 4 vCPUs (Intel Xeon).", "ωB97X-D3(BJ) relaxations of an anion, with its vibrations, and its single points in four functionals and with spin–orbit coupling, in PySCF, 4 runs (1 to 10 atoms): 4 to 385 s each on 4 vCPUs (AMD EPYC).", "CCSD(T) in a quadruple-zeta basis, in PySCF, 9 runs (1 to 8 atoms): 4 to 244 s each on 4 vCPUs (AMD EPYC)."]}